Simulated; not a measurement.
{"formula": "Ag2ZnBr2Cl2", "space_group": "Pmn2_1", "property": "Bader charges", "method": {"name": "r²SCAN+rVV10, with Bader's analysis of the density", "program": "our DFT code", "known_error": "In our tests on over 100 crystals, our DFT code's and VASP's mean charges of an element differed by 0.01 e in the median, and by about 0.3 e at most, in perchlorates, where our DFT code's match a calculation with all the electrons."}, "notes": ["A Bader charge is not an oxidation state: in a salt it's usually smaller, and in an alloy it also counts how the atoms share the space.", "Our own script averages the atoms' charges, and gives any maximum of the density on a bond between two like atoms of a non-metal or metalloid to those atoms.", "The remaining notes are on the crystal's structure and ground state.", "r²SCAN+rVV10 puts Cu's and Ag's filled d levels too high, so such a compound's gap is typically 1 to 2 eV too narrow, and can close."], "caution": "The crystal's structure or ground state is in some doubt; see the notes after the results.", "values": {"mean_charges_e": {"Ag": 0.53, "Zn": 1.1, "Br": -0.49, "Cl": -0.59}, "mean_basin_volumes_Å3": {"Ag": 22.5, "Zn": 12.9, "Br": 33.3, "Cl": 28.6}}, "structure": {"cell": {"a": 7.644, "b": 7.388, "c": 6.434}, "sites": [["Ag", "4b", 0.206, 0.1922, 0], ["Zn", "2a", 0, 0.6855, 0.0197], ["Br", "4b", 0.2632, 0.8414, 0.9181], ["Cl", "2a", 0, 0.4219, 0.8362], ["Cl", "2a", 0, 0.6468, 0.3659]], "relaxed_in": "r²SCAN+rVV10", "starting_structure": "a calculated one, made by putting other elements into a structure from the Materials Project or the Crystallography Open Database and relaxing it with the learned potential PET-OMat"}, "ground_state": {"method": "r²SCAN+rVV10", "program": "our DFT code", "energy_above_hull_meV_per_atom": 54, "magnetic_order": "none"}, "notes_on_the_results": {"notes": ["The remaining notes are on the crystal's structure and ground state.", "The crystal's relaxation moved far from the starting structure."]}, "run_times": {"this_property": ["Our DFT code, r²SCAN+rVV10 single point with Bader charges (14 atoms, 120 k-points): 56 s on 4 vCPUs (Intel Xeon)."]}}